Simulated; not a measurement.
{"formula": "K3RuO3", "space_group": "Cmcm", "property": "Mössbauer parameters", "of": {"nucleus": "99Ru"}, "method": {"name": "r²SCAN", "program": "dft", "known_error": "In our tests its isomer shifts missed 11 measured ones by 0.06 mm/s on average, of a range of 1.9."}, "notes": ["The parameters are for atoms at rest. Velocities are for the γ ray of 89.4 keV. The coupling is eQVzz, for the excited level's tabulated quadrupole moment Q of +231 mb (Stone, IAEA, INDC(NDS)-0833, 2021).", "The hyperfine field rests on the calculated magnetic order, leaves out its orbital and dipolar parts, which can be as large, and isn't given as a value. In our tests on two oxides, with parallel spins, it was 0.9 and 2.9 times the measured one.", "The isomer shift is against Ru metal, from the density at the nucleus by a straight line that is fitted to the measured shifts of 11 sites. Four of those are complex ions, which we calculated in salts of our own choice. We haven't compared this nucleus's calculated couplings with measured ones.", "The gradients are those of the magnetic state, whose order, uneven filling of the orbitals or slight distortion can give a site a gradient or an asymmetry that the structure's symmetry forbids.", "The gradient at Ru depends on how its open d shell is filled, which spin–orbit coupling, left out here, can change. In our tests on four salts of Fe with nearly degenerate d orbitals, the splittings were mostly 1.6 to 3 times too large.", "The remaining notes are on the crystal's structure and ground state.", "r²SCAN can choose the wrong magnetic order, or give one to a crystal that really has none."], "caution": "The crystal's structure or ground state is in some doubt; see the notes after the results.", "structure": {"cell": {"a": 9.104, "b": 11.011, "c": 5.514}, "sites": [["K", "4c", 0, 0.1076, 0.25], ["K", "8g", 0.2064, 0.385, 0.25], ["Ru", "4c", 0, 0.6975, 0.25], ["O", "4c", 0, 0.8675, 0.25], ["O", "8g", 0.1827, 0.6329, 0.25]], "relaxed_in": "r²SCAN", "starting_structure": "a calculated one from the Alexandria database"}, "values": {"sites": {"Ru": {"isomer_shift_mm_per_s": 0.23, "quadrupole_coupling_mm_per_s": -1.55, "Vzz_1e21_V_per_m2": -20.1, "asymmetry": 0.41, "Vzz_axis": "along c", "contact_hyperfine_field_T": null}}}, "ground_state": {"method": "r²SCAN", "program": "dft", "energy_above_hull_meV_per_atom": 6, "magnetic_order": "antiferromagnetic"}, "notes_on_the_results": {"notes": ["At Ru the calculation gives a contact hyperfine field of size 16.9 T.", "By Löwdin's projections, Ru's d orbitals hold 6.66 electrons, and dxy + dx²−y² − (dxz + dyz)/2 − dz² is −1.47, with z along the axis of Vzz. These counts move charge from anions to cations, so they compare only between sites with like neighbours, and to about 0.03 electron. A positive imbalance makes Vzz more positive, but uneven p orbitals, which aren't counted, often outweigh it.", "The remaining notes are on the crystal's structure and ground state.", "Without a U, the gap in r²SCAN of a compound with moments on an open d shell can be several times too narrow.", "The ground state leaves out spin–orbit coupling, which is strong on Ru, and can change or remove the moments, and with them the order and any gap."]}, "run_times": {"this_property": ["r²SCAN single point with electric field gradients (14 atoms, 128 k-points, spin-polarised): 38 s on 16 vCPUs (Intel Xeon).", "r²SCAN single point (14 atoms, 128 k-points, spin-polarised): 46 s on 16 vCPUs (Intel Xeon).", "Together these used 22 vCPU-minutes."]}}